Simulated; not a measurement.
{"defect": "Ge in place of Si", "place": "2.5 Å into the amorphous SiO₂ from interface 2, the first interface of SiO₂ with HfO₂", "stack": "HfO₂/SiO₂ on Si(001)", "series": ["Ge on the Si site of amorphous SiO₂ in a stack of HfO₂/SiO₂ on Si(001), by its depth at interface 2, the first interface of SiO₂ with HfO₂"], "model": "The clean cell has 289 atoms and is 10.9 × 10.9 Å in the plane. It repeats 16 Å of Si, 6 Å of amorphous SiO₂, 10 Å of amorphous HfO₂ and 6 Å of amorphous SiO₂, with no vacuum. The cell is a periodic stack of 16 Å of Si(001), at its own r²SCAN lattice in the plane, and 10 Å of amorphous HfO₂, of about 9.5 g/cm³, with 6 Å of amorphous SiO₂ between them on each side. The channel's two faces have 24 Si–O and 4 Si–H bonds, and 2 Si–Si between their own atoms. The film has just enough oxygen to close every shell. The learned potentials NEP89 and PET-MAD melted the film and cooled it over about 160 ps, with restraints that kept the faces' chosen bonds, the layers and a small dipole, and kept it from crystallising. It was chosen from several such quenches for a clean gap and a weak field in the channel, in r²SCAN. r²SCAN made and undid 24 defects in it, to let it settle, and relaxed its atoms and its period. A real interface has many local structures, and this is only one model.", "method": "Plane-wave PAW DFT in our DFT code, with waves that fade out about a cutoff of 510 eV and end at 561, the one k-point (¼, ¼, ¼) and 0.01 eV of Gaussian smearing. The meta-GGA r²SCAN and the screened hybrid HSE06 each relaxed all the atoms, at a fixed lattice. The learned potential PET-MAD, which knows no charge, relaxed 46 starts near this site and proposed 11 forms. Rough neutral single points, and then the relaxed states' orbitals, suggested which charges could be stable with the Fermi level between about -1.6 and 2.7 eV on HSE06's scale below. No charge past ±4 was tried, nor past ±2 in a cell that differs from the clean one only by an O atom or an added H. r²SCAN relaxed the likeliest forms, and some that were built by rule, with the charge 0 or −1. In each charge that it held, it also relaxed any new form among the lowest two that another learned potential found from those forms and 32 or more distortions. That search had two rounds, whose starts and forms are counted together, repeats included. The second had more and other distortions, and handed up to twice as many forms to r²SCAN. HSE06 relaxed the lowest of them and further starts, with the charge 0 or −1. Each charge's lowest state was then solved again, in every functional, with a free spin and a search for lower electronic states. A charge counts only if it stays at the defect. Its periodic images are removed by this study's own solution of Komsa and Pasquarello's model, with a Gaussian charge and a fitted dipole between layers of calculated permittivity, lined up at the far atoms. As a check, HSE06 relaxed each state again in a cell of twice the area, without that search. A layer's band edges are calculated apart, in the same functional on a k-mesh, and lined up by the potential at its inner atoms. They are the bulk material's, and lack a thin layer's confinement, though a monolayer's are those of the lone sheet. A crystal's have r²SCAN's shift from spin–orbit coupling, which nothing else has, and a glass's lie in the tails of its bands. No energy has vibrations or temperature.", "known_errors": "Against 10 measured levels of dangling bonds at Si and SiC under SiO₂, HSE06 was 0.58 eV off on average (28% of the gap). That failed our check, as it did no better between like cases than predicting no change. On Si its +1/0 levels were on average 0.31 eV too low (28%), and its 0/−1 levels 0.13 eV too high (12%). On SiC those of a C adatom over a second-layer C, which may not be the measured centre, were 2.01 eV too high (62%). Against 46 measured levels of main-group defects in bulk crystals, placed in the middle of such stacks' channels, HSE06 gave a value for 43, and was 0.13 eV off on average (7% of the gap). That missed our marks, but beat predicting no change between like cases. Against 24 measured levels of transition metals placed likewise, HSE06 was 0.18 eV off on average (13% of the gap). That passed our check. Against 9 measured levels in insulators, which are less surely assigned, HSE06 gave a value for 7, and was 0.54 eV off on average (8% of the insulator's calculated gap), mostly too low. That missed our marks, but beat predicting no change between like cases. Against 36 measured valence offsets at insulators, HSE06 was 0.73 eV off on average (36% of their size), mostly too low. That missed our marks, but beat predicting no change between like cases. HSE06's isotropic hyperfine couplings were a median of 22% from 9 measured ones. That missed our marks, but beat predicting no change between like cases. This stack's HSE06 barrier for holes from Si into amorphous SiO₂, as a mean over its interfaces, is 0.61 eV (14%) under the median of 4 laboratories' measurements. This stack's HSE06 barrier for holes from amorphous HfO₂ into amorphous SiO₂, as a mean over its interfaces, is 0.54 eV (53%) under the median of 2 laboratories' measurements. This stack's HSE06 barrier for electrons from the valence edge of Si into amorphous SiO₂, as a mean over its interfaces, is 0.63 eV (15%) under the median of 2 laboratories' measurements. A 4×4 k-mesh moved r²SCAN's formation energies of seven defects by up to 0.03 eV (about 1%) in a stack on Si that is 12 Å wide, and a Si vacancy's by 0.18 eV (about 5%) in one of 11 Å. The search for forms had one round unless the method says two, and it can miss a lower one, above all in a glass. After one round, a harder search put some charge over 0.1 eV lower in r²SCAN in 18 of 70 random defects, by 0.55 eV on average (19% of those formation energies) and up to 1.3. After two, a third round did so in 8 of 50 others, by 0.47 eV on average (23% of those formation energies) and up to 1.0. A state with fewer than two unpaired electrons had our DFT code's light search for lower electronic states, and its standard one lowered none of 180 such states. In 139 defects, VASP's r²SCAN levels on the same structures differed by 0.02 eV on average (0.8% of the first layer's HSE06 gap).", "notes": ["None of the other charges that were tried gave HSE06 a deep level in that range. This cell can't show a shallow level.", "The defect may have further levels in its own layer's wider gap, since a charge whose orbital lies in the bands of Si can't be kept on it here."], "conventions": "Edges, levels and orbitals count from each functional's own valence edge of Si, where that layer comes nearest to the defect. A formation energy has the Fermi level there, and exchanges atoms with Ge and Si. A solid element has its r²SCAN structure, a dense k-mesh, and no spin unless it's Cr, Mn, Fe, Co or Ni. Atoms keep their numbers in the clean stack. The near atoms' places count from the defect's centre, with z across the layers. Each is at its periodic image nearest that, so a bond may cross the cell's edge. An IAO charge is an atom's charge in our DFT code's intrinsic atomic orbitals.", "the_site_in_the_clean_stack_in_HSE06": {"atoms": [{"atom": "Si254", "bonds_angstrom": ["O 1.603", "O 1.610", "O 1.621", "O 1.628"], "bond_angles_degrees": [105.2, 108.9, 109.2, 109.7, 111.7, 111.9], "iao_charge": 1.83}]}, "band_edges_eV": {"HSE06": {"Si": {"valence": 0.0, "conduction": 1.13}, "amorphous SiO₂": {"valence": -3.68, "conduction": 3.79}, "amorphous HfO₂": {"valence": -3.2, "conduction": 2.36}}, "HISS": {"Si": {"valence": 0.0, "conduction": 1.41}, "amorphous SiO₂": {"valence": -4.19, "conduction": 4.36}, "amorphous HfO₂": {"valence": -3.63, "conduction": 2.73}}, "TASK": {"Si": {"valence": 0.0, "conduction": 1.0}, "amorphous SiO₂": {"valence": -3.44, "conduction": 5.05}, "amorphous HfO₂": {"valence": -2.93, "conduction": 2.39}}, "r²SCAN": {"Si": {"valence": 0.0, "conduction": 0.76}, "amorphous SiO₂": {"valence": -3.09, "conduction": 3.28}, "amorphous HfO₂": {"valence": -2.68, "conduction": 1.77}}, "G₀W₀ from HSE06, in the bulk crystal, on HSE06's scale, with no like correction to the defect's levels": {"known_error": "G₀W₀'s edges aren't shown to be better than the hybrids'. It has no vertex terms or vibrations, its gap of Si is 1.41 eV, or 26% over the 1.12 measured at room temperature, and a start from r²SCAN made seven crystals' gaps 6 to 15% narrower.", "Si": {"valence": -0.55, "conduction": 0.86}}}, "lowest held charges as the Fermi level rises through the gap of Si": {"HSE06": ["0"], "HISS": ["0"], "TASK": ["0"], "r²SCAN": ["0"]}, "charge_states": [{"charge": "0", "formation_energy_eV": {"HSE06": 3.78, "HISS": 3.97, "r²SCAN": 3.87}, "in_HSE06": {"net_spin_moment_mu_B": 0, "atoms": [{"atom": "Ge290", "bonds_angstrom": {"O120": 1.714, "O241": 1.718, "O214": 1.731, "O156": 1.745}, "bond_angles_degrees": [104.1, 107.9, 110.6, 110.6, 111.1, 112.5], "iao_charge": 1.71}], "new_bonds_angstrom": {"O120–Ge290": 1.71, "O156–Ge290": 1.75, "O214–Ge290": 1.73, "O241–Ge290": 1.72}, "largest_move_of_a_host_atom_angstrom": {"within 5 Å": 0.17, "beyond": 0.05}, "included_correction_for_periodic_images_eV": 0.0, "near_atoms_angstrom": {"Ge290": [0.0, 0.0, 0.0], "O120": [0.64, 1.17, -1.08], "O241": [0.94, -0.15, 1.43], "O214": [-0.07, -1.51, -0.84], "O156": [-1.61, 0.58, 0.36], "Si189": [-2.63, 0.31, 1.56], "Si119": [0.48, 2.68, -1.61], "Si275": [-0.8, -2.33, -2.02], "O121": [-1.94, -0.44, 2.82], "Hf239": [1.03, 0.32, 3.34], "O272": [-1.05, 3.24, -1.44], "O132": [0.73, 2.43, 2.7], "O100": [-1.75, -1.39, -2.96], "O236": [1.7, 3.51, -0.92], "O98": [-0.54, 0.66, -3.93], "O262": [-3.9, -0.47, 0.98], "O205": [-1.77, -3.43, -1.34]}}, "change of HSE06's formation energy in a cell of twice the area, eV": 0.0, "higher_forms_without_the_electronic_search": {"r²SCAN": [{"eV_higher": 0.36, "net_spin_moment_mu_B": 0, "new_bonds_angstrom": {"O120–Ge290": 1.71, "O156–Ge290": 1.75, "O163–Si189": 1.68, "O165–Hf274": 2.32, "O214–Ge290": 1.75, "O241–Ge290": 1.72}, "broken_bonds_angstrom": {"Hf136–O165": 2.88, "Si189–O259": 3.23}}]}}], "to_add_to_HSE06's_formation_energies_eV": {"with Si from amorphous SiO₂ that is in equilibrium with the element O": -8.58}, "charges_tried_and_not_held": {"HSE06": {"−1": "an electron lay in the stack's own empty states, wholly or in part"}, "r²SCAN": {"−1": "an electron lay in the stack's own empty states, wholly or in part"}}, "agreement_of_the_functionals": {"formation_energies_of_one_sign": "1 of 1"}, "run_times": ["r²SCAN relaxation in our DFT code, 6 runs (289 atoms): 156 to 1,880 s each on 16 vCPUs (AMD EPYC, Intel Xeon).", "search of the defect's forms with the learned potential PET-MAD, 2 runs (289 atoms): 341 to 408 s each on 16 vCPUs (AMD EPYC).", "r²SCAN single point with a search for lower states in our DFT code, 2 runs (289 atoms): 184 to 294 s each on 32 vCPUs (AMD EPYC, Intel Xeon).", "r²SCAN rough single points on the proposed forms in our DFT code, 4 runs (289 atoms): 48 to 494 s each on 16 vCPUs (AMD EPYC, Intel Xeon).", "relaxations with a learned potential, and not DFT, 2 runs (289 atoms): 8 to 13 s each on one shared H100.", "HSE06 relaxation in our DFT code, 3 runs (289 atoms): 481 to 3,976 s each on 32 vCPUs (AMD EPYC, AMD EPYC 9755).", "HSE06 single point with a search for lower states in our DFT code, 2 runs (289 atoms): 74 to 76 s each on one H100.", "HISS single point with a search for lower states in our DFT code (289 atoms): 97 s on one H100.", "HISS single point with a search for lower states in our DFT code (289 atoms): 100 s on one H200.", "TASK single point with a search for lower states in our DFT code (289 atoms): 21 s on one H100.", "TASK single point with a search for lower states in our DFT code (289 atoms): 215 s on 32 vCPUs (AMD EPYC).", "HSE06 relaxation in our DFT code (578 atoms): 81 s on one H200.", "HSE06 relaxation in our DFT code (578 atoms): 76 s on one H100."]}